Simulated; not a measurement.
{"formula": "Ca4Al6O12Te", "space_group": "I-43m", "property": "Bader charges", "method": {"name": "r²SCAN, with Bader's analysis of the density", "program": "our DFT code", "known_error": "In our tests on over 100 crystals, our DFT code's and VASP's mean charges of an element differed by 0.01 e in the median, and by about 0.3 e at most, in perchlorates, where our DFT code's match a calculation with all the electrons."}, "notes": ["A Bader charge is not an oxidation state: in a salt it's usually smaller, and in an alloy it also counts how the atoms share the space.", "Our own script averages the atoms' charges, and gives any maximum of the density on a bond between two like atoms of a non-metal or metalloid to those atoms.", "The values leave out spin–orbit coupling.", "The remaining notes are on the crystal's structure and ground state.", "The gap in r²SCAN is typically 20 to 30% too narrow, by our tests.", "With spin–orbit coupling a gap in r²SCAN is usually too narrow, so it needn't be nearer the real one than the gap without."], "values": {"mean_charges_e": {"Ca": 1.6, "Al": 2.57, "O": -1.69, "Te": -1.48}, "mean_basin_volumes_Å3": {"Ca": 14.2, "Al": 3.5, "O": 19.8, "Te": 69.2}}, "structure": {"cell": {"a": 9.16}, "sites": [["Ca", "8c", 0.1968, 0.1968, 0.1968], ["Al", "12d", 0.25, 0.5, 0], ["O", "24g", 0.1504, 0.1504, 0.4372], ["Te", "2a", 0, 0, 0]], "relaxed_in": "r²SCAN", "starting_structure": "a calculated one from the Materials Project"}, "ground_state": {"method": "r²SCAN", "program": "our DFT code", "energy_above_hull_meV_per_atom": 0, "magnetic_order": "none"}, "run_times": {"this_property": ["Our DFT code, r²SCAN single point with Bader charges (23 atoms, 5×5×5 k-mesh): 13 s on 4 vCPUs (AMD EPYC)."]}}